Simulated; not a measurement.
{"formula": "Ba2CdZnO2Se2", "space_group": "P3m1", "property": "relaxed structure and formation energy", "method": {"name": "r²SCAN", "program": "dft", "known_error": "On compounds other than oxides and halides in our tests, it missed measured formation enthalpies by 0.06 eV per atom and volumes by 1.6% on average. Its competing phases and elements may have used any of our builds. Put on one zero, their energies agreed within 0.13 meV per atom in nine of ten, but about one magnetic run in fifty ended in another state."}, "notes": ["A learned potential took the relaxation's first steps, and DFT finished it. No distortion of lower symmetry was looked for, except any that an order of spins or orbitals brings, so the crystal may be unstable against one.", "The hull is built from a list of measured and predicted phases of these elements, in the same method. Most of those were relaxed by a learned potential and then loosely by DFT, which in a few left the potential's cell as it was.", "A label such as Ba1 counts that element's sites, in the structure's order.", "Our list of phases has no other structure of this formula, so none was compared.", "The gap of an oxide of Zn, Cd, In or tetravalent Sn in r²SCAN is often half the real one."], "values": {"formation_energy_eV_per_atom": -1.923, "energy_above_hull_meV_per_atom": 24, "cohesive_energy_eV_per_atom": 4.09, "band_gap_eV": 2.21, "gap_is_direct": true, "least_direct_gap_eV": 2.21, "density_g_per_cm3": 5.49, "volume_Å3_per_atom": 24.27, "magnetic_order": "none", "dimensions_of_bonding": 3, "is_polar": true, "nearest_neighbours_Å": {"Zn–O": 1.88, "Cd–O": 2.13, "Ba–O": 2.56, "Zn–Se": 2.59, "Cd–Se": 2.67}, "neighbours": {"Ba1": "3 O at 2.56 Å and 4 Se (1 at 3.50 and 3 at 3.51 Å)", "Ba2": "3 O at 2.56 Å and 3 Se at 3.52 Å [BaO₃Se₃ octahedron, angles 74 to 112°; 1 more Se at 3.95 Å]", "Cd": "1 O at 2.13 Å and 3 Se at 2.67 Å [CdOSe₃ tetrahedron, angles 105 to 114°]", "Zn": "1 O at 1.88 Å and 3 Se at 2.59 Å [ZnOSe₃ tetrahedron]", "O1": "1 Zn at 1.88 Å and 3 Ba at 2.56 Å", "O2": "1 Cd at 2.13 Å and 3 Ba at 2.56 Å", "Se1": "3 Zn at 2.59 Å and 4 Ba (1 at 3.50 and 3 at 3.52 Å)", "Se2": "3 Cd at 2.67 Å and 3 Ba at 3.51 Å"}, "shortest_distances_of_other_pairs_Å": {"Ba–Zn": 3.61, "Ba–Cd": 3.78}, "lowest_mixture_of_other_formulas": [{"formula": "BaCdOSe", "space_group": "P6_3mc", "share_of_atoms": 0.5, "formation_energy_eV_per_atom": -1.881, "structure_is_from": "OQMD"}, {"formula": "BaSe", "space_group": "Fm-3m", "share_of_atoms": 0.25, "formation_energy_eV_per_atom": -2.389, "structure_is_from": "the Materials Project"}, {"formula": "ZnO", "space_group": "P6_3mc", "share_of_atoms": 0.25, "formation_energy_eV_per_atom": -1.636, "structure_is_from": "the Materials Project"}], "energy_above_that_mixture_meV_per_atom": 24}, "structure": {"cell": {"a": 4.233, "c": 12.513}, "sites": [["Ba", "1a", 0, 0, 0], ["Ba", "1b", "1/3", "2/3", 0.4829], ["Cd", "1c", "2/3", "1/3", 0.7134], ["Zn", "1c", "2/3", "1/3", 0.212], ["O", "1c", "2/3", "1/3", 0.0616], ["O", "1c", "2/3", "1/3", 0.5436], ["Se", "1a", 0, 0, 0.28], ["Se", "1b", "1/3", "2/3", 0.7986]], "relaxed_in": "r²SCAN", "before_relaxation": {"source": "a calculated one from the Open Quantum Materials Database", "space_group": "P3m1", "cell": {"a": 4.238, "c": 12.618}, "sites": [["Ba", "1a", 0, 0, 0], ["Ba", "1b", "1/3", "2/3", 0.4808], ["Cd", "1c", "2/3", "1/3", 0.7144], ["Zn", "1c", "2/3", "1/3", 0.2119], ["O", "1c", "2/3", "1/3", 0.0605], ["O", "1c", "2/3", "1/3", 0.5446], ["Se", "1a", 0, 0, 0.2803], ["Se", "1b", "1/3", "2/3", 0.8014]]}}, "notes_on_the_results": {"notes": ["Through its 3 O and 4 Se, Ba1 shares edges with 6 Ba, 3 Cd and 3 Zn, and corners with 3 Ba and 3 Cd. Through its 3 O and 3 Se, Ba2 shares edges with 6 Ba and 3 Zn, and corners with 3 Ba (Ba–Se–Ba 136°), 3 Cd and 3 Zn. Through its 1 O and 3 Se, Cd shares edges with 3 Ba, and corners with 6 Ba and 6 Cd (Cd–Se–Cd 105°). Through its 1 O and 3 Se, Zn shares edges with 6 Ba, and corners with 3 Ba and 6 Zn (Zn–Se–Zn 110°).", "The formation energy is relative to bcc Ba, hcp Cd, hcp Zn, O₂ molecules and trigonal Se.", "No moments survive from a start with parallel spins.", "The band gap is direct, at Γ."]}, "run_times": {"relaxation_and_ground_state": ["The learned potential PET-MAD, first guess at the structure, which DFT may not use (8 atoms): 14 s on 4 vCPUs (AMD EPYC).", "r²SCAN single point, 2 runs (8 atoms): 10 s (225 k-points) and 20 s (72 k-points, spin-polarised) on 4 vCPUs.", "r²SCAN relaxation (8 atoms, 72 k-points, 5 steps): 13 s on 4 vCPUs (Intel Xeon).", "r²SCAN single point with band energies, 2 runs (8 atoms, 72 k-points): 18 s (bands at 4 k-points) and 21 s (bands at 57 k-points) on 4 vCPUs (Intel Xeon).", "Together these used 6.4 vCPU-minutes."]}}